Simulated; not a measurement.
{"formula": "Ba3Sr2Ca2", "space_group": "C2/m", "property": "electric field gradients and quadrupole couplings", "method": {"name": "r²SCAN", "program": "dft", "known_error": "In our tests on 74 crystals, none a known magnet or with a U, 83 quadrupole couplings lay typically 10% from the measured ones, but small ones can be far off, and in four salts with nearly degenerate d orbitals Fe's Mössbauer splittings were mostly 1.6 to 3 times too large."}, "caution": "Some of these results are doubtful; see the notes after them.", "structure": {"cell": {"a": 15.594, "b": 4.785, "c": 10.806, "beta": 97.57}, "sites": [["Ba", "2a", 0, 0, 0], ["Ba", "4i", 0.2707, 0, 0.8403], ["Sr", "4i", 0.1375, 0, 0.4396], ["Ca", "4i", 0.4404, 0, 0.2994]], "relaxed_in": "r²SCAN", "starting_structure": "a calculated one from the Alexandria database"}, "values": {"sites": null}, "ground_state": {"method": "r²SCAN", "program": "dft", "energy_above_hull_meV_per_atom": 16, "magnetic_order": "ferrimagnetic", "kind_of_order_is_decided_in_this_method": false}, "notes_on_the_results": {"notes": ["The run for the nuclei lost most of the crystal's weak moments, so its values aren't those of the magnetic state.", "The gradients are for atoms at rest. Vzz is the tensor's principal value of largest size, in 10²¹ V/m², and η its asymmetry. C_Q is the size of eQVzz/h, for ¹³⁷Ba, which has spin 3/2 and Q = +236 mb (Stone, IAEA, INDC(NDS)-0833, 2021). A site's number counts its element's sites in the structure's order. None is given as a value, since a gradient at Ba didn't settle.", "The gradient at Ba1 didn't settle, since its Vzz of about +3.43 changes by 2.41 on a coarser mesh of k-points.", "The gradient at Ba2 didn't settle, since its Vzz of about +2.27 changes by 1.14 on a coarser mesh of k-points.", "Vzz at other sites: Sr +1.27 to +1.33, Ca −0.15 to −0.12. Vzz at Sr and Ca is unsure, since it changes much with the k-points.", "At another element's site that isn't called unsure, a coarser mesh of k-points may change the gradient by up to a quarter, or by 0.04 × 10²¹ V/m² where it is small.", "The remaining notes are on the crystal's structure and ground state.", "The magnetic order is undecided, since a rougher run with opposed spins, which are slight within the atomic spheres, ended near or below parallel spins and wasn't followed up. DFT often gives a metal weak moments that the real one lacks, so this one's may not be real.", "In its magnetic order, a distortion shifts atoms by up to 0.02 Å, which is averaged out in the structure that is given."]}, "run_times": {"this_property": ["r²SCAN single point with electric field gradients, with its SCF unconverged (7 atoms, 1,152 k-points, spin-polarised): 14 min on 16 vCPUs (AMD EPYC).", "r²SCAN single point with electric field gradients, 2 runs (7 atoms, spin-polarised): 12 min (1,152 k-points) and 30 min (480 k-points) on 16 vCPUs (AMD EPYC).", "Together these used 15 vCPU-hours."]}}